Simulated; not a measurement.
{"formula": "SrAg", "space_group": "Cmcm", "property": "optical response and colour of a metal", "method": {"name": "r²SCAN", "program": "dft", "known_error": "In our tests on 21 metals, its reflectance near 633 nm missed the measured one by 4 percentage points in the median, but by 19 to 28 in copper, TiN and AuAl₂, and in an earlier test by 38 in VN."}, "notes": ["The spectrum is that of independent particles, without local fields or spin–orbit coupling. The free electrons' damping isn't calculated, but taken as 0.1 eV. The transitions between bands are smeared by 0.1 eV, and their lifetimes, which would smooth peaks and dips, are left out.", "A reflectance is a flat surface's at normal incidence, and the colour is that of its mirror reflection in daylight. They and ε are means over polarisations. The film is free-standing and has that mean ε, and the sunlight is AM1.5G. The sphere is far smaller than the wavelength, and a value for a range is a mean over photon energy. The dip is the lowest clear local minimum from 390 to 750 nm, and its place is only rough.", "r²SCAN puts the filled d bands of Ag too high, so any transitions from them begin too low, in a true metal by some tenths of an eV.", "The lowest plasmon is taken as the first energy at which ε₁ rises through zero with an ε₂ under 2, or under 5 if that zero is sharp. The strongest peak of energy loss can lie far higher."], "structure": {"cell": {"a": 4.459, "b": 11.905, "c": 4.769}, "sites": [["Sr", "4c", 0, 0.1399, 0.25], ["Ag", "4c", 0, 0.4317, 0.25]], "relaxed_in": "r²SCAN", "starting_structure": "a guess, made by putting other elements into another crystal's structure, and relaxing or resizing it with learned potentials"}, "values": {"unscreened_plasma_energy_of_free_electrons_eV": 4.45, "least_unscreened_plasma_energy_over_polarisations_eV": 3.75, "polarisation_of_plasmon_and_onset": "along c", "lowest_plasmon_eV": 4.29, "interband_onset_eV": null, "width_of_clear_window_above_plasmon_eV": 0.0, "reflectance_percent": {"450 nm": 61, "550 nm": 59, "633 nm": 65, "650 nm": 65}, "permittivity_at_633_nm": {"ε1": -8.6, "ε2": 10}, "dip_in_reflectance": {"wavelength_nm": 530, "reflectance_percent": 58}, "interband_ε2": {"0.5 eV": 24, "0.75 eV": 46, "1 eV": 23, "1.25 eV": 17, "1.5 eV": 12, "2 eV": 9.3, "3 eV": 3.3, "5 eV": 2.4}, "plasmonic_quality_−ε1/ε2_at_633_nm": 0.85, "colour_CIELAB": {"L*": 82, "a*": 4, "b*": 0, "C*": 4}, "sunlight_absorbed_by_an_opaque_piece_percent": 34, "daylight_through_a_10_nm_film_percent": 45, "width_of_hyperbolic_range_eV": 0.0, "absorption_of_a_small_sphere_in_water_um2_per_um3": {"400 to 700 nm": 43, "700 to 1350 nm": 7.4}, "mean_interband_ε2_from_800_to_2500_nm": 26}, "ground_state": {"method": "r²SCAN", "program": "dft", "energy_above_hull_meV_per_atom": 0, "magnetic_order": "none"}, "notes_on_the_results": {"notes": ["The free electrons' plasma energy is 4.45 eV (4.1 along a, 3.8 along b and 5.3 along c). The plasmon is given for light polarised along c, where the crystal conducts best. With the transitions between bands, the lowest plasmon lies at 4.29 eV, where that polarisation's ε₁ rises through zero and ε₂, with the free electrons' part, is 1.5. By axis, the lowest plasmons are: 4.09 eV along a, 4.63 eV (a zero at 0.54 eV is too damped) along b and 4.29 eV along c.", "Up to 8 eV, the mean ε₂ of the transitions between bands has local peaks of 46 at 0.8 eV and 3.0 at 5.4 eV. For light polarised along c, the ε₂ of the transitions between bands is already over 1 at 0.3 eV, the lowest energy that is looked at, so no onset is given. It is over 1 at the plasmon, so no clear window, in which it would stay under 1, opens there.", "At 633 nm, depending on the polarisation, it reflects 64% along a, 64% along b and 66% along c, a contrast of 3 points by the unrounded values.", "Between 0.5 and 5 eV, a small sphere of it in water absorbs with its most prominent peak at 3.29 eV, where its cross-section for each volume is 123 μm² per μm³ and ε is −3.0 + 2.3i for the polarisation that absorbs most. The sphere's plasmon needs ε₁ near −3.5 and a small ε₂.", "From 5.33 eV to 6.02 eV, ε₁ is negative for one polarisation and positive for another, and that is the widest of several such stretches. But to count as hyperbolic it has to be larger in size than ε₂ in both, and no such range is 0.05 eV wide. Within that stretch it comes nearest at 5.48 eV, where ε is 1.0 + 3.2i along a, 0.99 + 3.1i along b and −0.34 + 2.7i along c."]}, "run_times": {"this_property": ["r²SCAN single point with independent-particle optics (4 atoms, 480 k-points, 240-point k-mesh for the optics, 75 bands, k·p interpolation between the k-points): 25 s on 4 vCPUs (AMD EPYC)."]}}